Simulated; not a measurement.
{"formula": "Gd2Ge2O7", "space_group": "P1", "property": "electronic permittivity and Born charges", "method": {"name": "HSE06 perturbation theory, with the ions held, on the structure from r²SCAN, in its magnetic order", "program": "dft", "known_error": "In our tests of HSE06 on 15 magnetic insulators, beside four in which it gave no value or didn't finish, the electronic permittivity was typically 6% from the measured one, and no crystal's mean error was much over 10%, except in two compounds of Eu, whose values were 20 and 51% too high."}, "notes": ["The indices and the reflectance, at normal incidence, hold well below the gap and above the vibrations, and the polarisability is by Clausius and Mossotti's relation. A single permittivity is a mean over directions, and the single index and the reflectance follow from the mean electronic permittivity. The principal indices are listed lowest first, and the birefringence is their spread.", "Tensors have x along a and y in the plane of a and b, and a Born tensor is that of the atom at its site's listed position, with a row for each direction of the field. An element's sites are numbered in the structure's order.", "The structure's stability wasn't tested in HSE06.", "The remaining notes are on the crystal's structure and ground state.", "A real form can lie above another if it is made at high pressure or temperature. DFT can also misrank two forms, as r²SCAN puts rutile above anatase, and hcp Co above bcc.", "The gap in r²SCAN is typically 20 to 30% too narrow, by our tests.", "r²SCAN can choose the wrong magnetic order, or give one to a crystal that really has none."], "caution": "The crystal's structure or ground state is in some doubt; see the notes after the results.", "values": {"electronic_permittivity": 3.53, "refractive_index": 1.88, "principal_refractive_indices": [1.872, 1.875, 1.888], "birefringence": 0.016, "reflectance_below_the_gap": 0.093, "electronic_polarisability_Å3_per_formula_unit": 15.6, "electronic_permittivity_tensor": [[3.52, -0.01, 0.01], [-0.01, 3.54, -0.02], [0.01, -0.02, 3.52]], "born_charges_e": [{"site": "Gd1", "mean": 3.98, "tensor": [[3.97, -0.13, -0.16], [-0.11, 3.95, 0], [0, -0.07, 4.04]]}, {"site": "Gd2", "mean": 3.92, "tensor": [[3.85, -0.27, 0.23], [-0.36, 4.0, -0.06], [0.21, 0.06, 3.91]]}, {"site": "Gd3", "mean": 4.01, "tensor": [[3.83, 0.11, 0.06], [0.04, 4.21, 0.03], [0.04, 0.07, 3.98]]}, {"site": "Gd4", "mean": 3.96, "tensor": [[4.3, 0.3, -0.11], [0.18, 3.62, -0.13], [-0.03, -0.34, 3.97]]}, {"site": "Gd5", "mean": 4.02, "tensor": [[3.97, -0.1, 0.04], [-0.25, 4.04, -0.32], [0.02, -0.14, 4.04]]}, {"site": "Gd6", "mean": 3.97, "tensor": [[3.97, -0.06, 0.06], [-0.2, 3.95, -0.26], [0.06, -0.12, 3.99]]}, {"site": "Gd7", "mean": 3.97, "tensor": [[4.11, 0.13, -0.07], [0.15, 3.92, -0.35], [-0.16, -0.45, 3.89]]}, {"site": "Gd8", "mean": 4.01, "tensor": [[3.84, 0.11, 0.04], [0.04, 4.22, 0.05], [0.03, 0.1, 3.96]]}, {"site": "Gd9", "mean": 3.92, "tensor": [[3.86, -0.03, 0.11], [-0.16, 4.06, -0.06], [0.24, -0.04, 3.84]]}, {"site": "Gd10", "mean": 3.98, "tensor": [[3.98, -0.15, -0.16], [-0.12, 3.95, 0], [-0.01, -0.07, 4.01]]}, {"site": "Gd11", "mean": 4.02, "tensor": [[4.45, 0.03, 0.25], [0.24, 3.73, -0.31], [-0.01, -0.35, 3.88]]}, {"site": "Gd12", "mean": 3.98, "tensor": [[4.33, 0.07, 0.18], [0.25, 3.66, -0.26], [0.01, -0.34, 3.94]]}, {"site": "Ge1", "mean": 3.44, "tensor": [[3.55, -0.03, -0.16], [0, 3.48, 0.03], [-0.35, 0.23, 3.27]]}, {"site": "Ge2", "mean": 3.32, "tensor": [[3.51, -0.21, 0.28], [0.19, 3.27, 0.2], [-0.05, 0.01, 3.17]]}, {"site": "Ge3", "mean": 3.37, "tensor": [[3.25, 0.04, -0.12], [-0.12, 3.38, -0.22], [-0.14, -0.19, 3.48]]}, {"site": "Ge4", "mean": 3.33, "tensor": [[3.38, -0.29, -0.07], [-0.16, 3.39, 0.1], [0.19, -0.02, 3.22]]}, {"site": "Ge5", "mean": 3.43, "tensor": [[3.1, 0.15, -0.25], [-0.04, 3.59, 0.03], [0.05, 0.05, 3.61]]}, {"site": "Ge6", "mean": 3.41, "tensor": [[3.1, 0.13, -0.22], [-0.08, 3.49, 0.01], [0.07, 0.06, 3.62]]}, {"site": "Ge7", "mean": 3.24, "tensor": [[3.18, -0.09, 0.22], [-0.01, 3.29, 0.12], [0.28, 0.1, 3.25]]}, {"site": "Ge8", "mean": 3.38, "tensor": [[3.25, 0.04, -0.11], [-0.1, 3.38, -0.23], [-0.15, -0.2, 3.49]]}, {"site": "Ge9", "mean": 3.31, "tensor": [[3.49, -0.22, 0.28], [0.18, 3.28, 0.2], [-0.03, 0, 3.16]]}, {"site": "Ge10", "mean": 3.46, "tensor": [[3.66, -0.07, -0.1], [-0.1, 3.53, 0.14], [-0.08, 0.34, 3.21]]}, {"site": "Ge11", "mean": 3.31, "tensor": [[3.05, 0.01, 0.12], [0.04, 3.61, 0.17], [0.1, 0.29, 3.27]]}, {"site": "Ge12", "mean": 3.37, "tensor": [[3.16, 0.02, 0.1], [0.06, 3.58, 0.2], [0.04, 0.27, 3.37]]}, {"site": "O1", "mean": -2.07, "tensor": [[-1.41, -0.06, -0.34], [-0.09, -2.39, -0.33], [-0.29, -0.32, -2.41]]}, {"site": "O2", "mean": -2.14, "tensor": [[-2.25, 0.26, 0.1], [0.2, -2.36, -0.14], [0.31, -0.19, -1.8]]}, {"site": "O3", "mean": -2.17, "tensor": [[-2.35, -0.49, 0.26], [-0.49, -1.61, 0.22], [0.2, 0.12, -2.55]]}, {"site": "O4", "mean": -2.05, "tensor": [[-2.33, 0.08, -0.34], [0.07, -1.69, 0.34], [-0.29, 0.26, -2.13]]}, {"site": "O5", "mean": -2.16, "tensor": [[-2.25, 0.22, -0.27], [0.12, -2.03, 0.23], [-0.31, 0.39, -2.21]]}, {"site": "O6", "mean": -2.08, "tensor": [[-1.71, -0.36, -0.04], [-0.51, -2.56, -0.23], [-0.06, -0.21, -1.97]]}, {"site": "O7", "mean": -2.04, "tensor": [[-2.18, 0.14, -0.14], [0.06, -2.62, -0.11], [-0.25, -0.21, -1.33]]}, {"site": "O8", "mean": -2.09, "tensor": [[-2.3, 0.47, -0.46], [0.46, -1.52, 0.03], [-0.56, 0.1, -2.46]]}, {"site": "O9", "mean": -2.19, "tensor": [[-2.65, -0.42, -0.12], [-0.29, -1.99, 0.08], [-0.03, 0.07, -1.93]]}, {"site": "O10", "mean": -2.16, "tensor": [[-1.85, 0.11, 0.19], [0.31, -2.4, -0.23], [0.18, -0.16, -2.23]]}, {"site": "O11", "mean": -2.18, "tensor": [[-2.64, -0.04, 0.31], [-0.05, -2.55, 0.28], [0.33, 0.25, -1.34]]}, {"site": "O12", "mean": -2.14, "tensor": [[-2.27, 0.44, 0.1], [0.41, -2.11, -0.23], [0, -0.17, -2.03]]}, {"site": "O13", "mean": -2.06, "tensor": [[-1.9, -0.17, 0.46], [-0.18, -1.99, 0.07], [0.33, 0.07, -2.3]]}, {"site": "O14", "mean": -2.1, "tensor": [[-2.65, -0.25, 0.25], [-0.09, -2.26, 0.33], [0.28, 0.33, -1.4]]}, {"site": "O15", "mean": -2.04, "tensor": [[-2.28, -0.06, 0.04], [0.06, -1.36, 0.54], [0.03, 0.41, -2.49]]}, {"site": "O16", "mean": -1.94, "tensor": [[-1.75, 0.02, -0.2], [-0.09, -1.69, 0.65], [0.04, 0.71, -2.37]]}, {"site": "O17", "mean": -2.07, "tensor": [[-1.34, -0.06, -0.14], [-0.11, -2.8, -0.42], [-0.21, -0.37, -2.07]]}, {"site": "O18", "mean": -2.18, "tensor": [[-2.19, -0.34, -0.17], [-0.32, -2.37, -0.09], [-0.05, -0.03, -2.0]]}, {"site": "O19", "mean": -2.0, "tensor": [[-1.7, 0.25, 0.39], [0.2, -2.07, -0.06], [0.38, -0.17, -2.23]]}, {"site": "O20", "mean": -2.07, "tensor": [[-2.42, 0, -0.34], [0.04, -1.34, 0.1], [-0.42, 0.11, -2.46]]}, {"site": "O21", "mean": -2.08, "tensor": [[-2.4, 0.01, -0.34], [0.04, -1.35, 0.13], [-0.43, 0.12, -2.49]]}, {"site": "O22", "mean": -2.14, "tensor": [[-2.05, -0.19, -0.1], [-0.24, -2.37, -0.02], [-0.08, 0.04, -2.0]]}, {"site": "O23", "mean": -1.94, "tensor": [[-1.75, 0.02, -0.2], [-0.09, -1.7, 0.65], [0.03, 0.71, -2.35]]}, {"site": "O24", "mean": -2.05, "tensor": [[-2.29, -0.06, 0.03], [0.05, -1.37, 0.51], [0.01, 0.4, -2.5]]}, {"site": "O25", "mean": -2.07, "tensor": [[-1.33, -0.06, -0.17], [-0.11, -2.65, -0.38], [-0.22, -0.31, -2.23]]}, {"site": "O26", "mean": -2.09, "tensor": [[-2.42, 0.59, 0.2], [0.68, -2.02, -0.18], [0.29, -0.28, -1.83]]}, {"site": "O27", "mean": -2.13, "tensor": [[-2.67, -0.29, 0.29], [-0.13, -2.29, 0.32], [0.32, 0.32, -1.43]]}, {"site": "O28", "mean": -2.1, "tensor": [[-1.85, -0.19, 0.37], [-0.2, -2.02, 0.03], [0.24, 0.02, -2.41]]}, {"site": "O29", "mean": -2.08, "tensor": [[-2.34, 0.16, 0.14], [0.06, -2.59, 0.18], [0.14, 0.21, -1.3]]}, {"site": "O30", "mean": -2.13, "tensor": [[-2.28, 0.43, 0.08], [0.4, -2.07, -0.2], [-0.01, -0.16, -2.04]]}, {"site": "O31", "mean": -2.04, "tensor": [[-2.17, 0.13, -0.14], [0.05, -2.64, -0.11], [-0.24, -0.2, -1.32]]}, {"site": "O32", "mean": -2.15, "tensor": [[-2.48, 0.49, -0.4], [0.49, -1.54, -0.01], [-0.44, -0.02, -2.42]]}, {"site": "O33", "mean": -2.15, "tensor": [[-1.84, 0.1, 0.19], [0.3, -2.39, -0.22], [0.18, -0.16, -2.23]]}, {"site": "O34", "mean": -2.18, "tensor": [[-2.71, -0.42, -0.11], [-0.25, -1.99, 0.08], [0.02, 0.12, -1.85]]}, {"site": "O35", "mean": -2.08, "tensor": [[-1.7, -0.36, -0.04], [-0.49, -2.55, -0.23], [-0.07, -0.22, -2.0]]}, {"site": "O36", "mean": -2.16, "tensor": [[-2.27, 0.27, -0.25], [0.17, -2.06, 0.24], [-0.28, 0.36, -2.16]]}, {"site": "O37", "mean": -2.07, "tensor": [[-2.22, -0.53, 0.21], [-0.54, -1.74, 0.19], [0.15, 0.07, -2.26]]}, {"site": "O38", "mean": -2.07, "tensor": [[-2.49, 0.44, 0.26], [0.41, -1.57, -0.09], [0.13, -0.12, -2.15]]}, {"site": "O39", "mean": -2.0, "tensor": [[-1.56, -0.32, -0.45], [-0.29, -2.32, -0.21], [-0.41, -0.19, -2.12]]}, {"site": "O40", "mean": -2.13, "tensor": [[-2.23, 0.27, 0.1], [0.2, -2.39, -0.12], [0.29, -0.17, -1.77]]}, {"site": "O41", "mean": -2.16, "tensor": [[-1.33, 0.14, 0.16], [0.11, -2.66, -0.33], [0.21, -0.37, -2.48]]}, {"site": "O42", "mean": -2.16, "tensor": [[-1.33, 0.14, 0.19], [0.11, -2.6, -0.38], [0.22, -0.38, -2.53]]}]}, "measured": ["Measured on Gd2Ge2O7 (phase not stated): refractive index 1.922."], "structure": {"cell": {"a": 6.802, "b": 6.856, "c": 18.478, "alpha": 88.43, "beta": 86.07, "gamma": 88.3}, "sites": [["Gd", "1a", 0, 0, 0], ["Gd", "1a", 0.0279, 0.3352, 0.3215], ["Gd", "1a", 0.1234, 0.2576, 0.82], ["Gd", "1a", 0.3012, 0.7467, 0.5108], ["Gd", "1a", 0.4003, 0.3526, 0.6492], ["Gd", "1a", 0.4252, 0.4374, 0.1737], ["Gd", "1a", 0.5026, 0.0146, 0.3043], ["Gd", "1a", 0.7007, 0.5254, 0.0014], ["Gd", "1a", 0.8077, 0.4798, 0.498], ["Gd", "1a", 0.8227, 0.7858, 0.8211], ["Gd", "1a", 0.9035, 0.0914, 0.6496], ["Gd", "1a", 0.9176, 0.6962, 0.1696], ["Ge", "1a", 0.0222, 0.8426, 0.3565], ["Ge", "1a", 0.2058, 0.4997, 0.9945], ["Ge", "1a", 0.2726, 0.7465, 0.8515], ["Ge", "1a", 0.2874, 0.2404, 0.4919], ["Ge", "1a", 0.3976, 0.8857, 0.699], ["Ge", "1a", 0.4238, 0.899, 0.121], ["Ge", "1a", 0.5408, 0.5456, 0.3321], ["Ge", "1a", 0.5506, 0.0376, 0.9693], ["Ge", "1a", 0.6179, 0.2854, 0.8274], ["Ge", "1a", 0.7014, 0.984, 0.4698], ["Ge", "1a", 0.8944, 0.2271, 0.1683], ["Ge", "1a", 0.93, 0.555, 0.6562], ["O", "1a", 0.0062, 0.6707, 0.2906], ["O", "1a", 0.0142, 0.6579, 0.0283], ["O", "1a", 0.0472, 0.5868, 0.5706], ["O", "1a", 0.0267, 0.7622, 0.446], ["O", "1a", 0.0654, 0.3698, 0.6999], ["O", "1a", 0.0866, 0.313, 0.9545], ["O", "1a", 0.1021, 0.595, 0.8197], ["O", "1a", 0.1061, 0.338, 0.4399], ["O", "1a", 0.0875, 0.3796, 0.1907], ["O", "1a", 0.1087, 0.9389, 0.88], ["O", "1a", 0.1699, 0.0299, 0.322], ["O", "1a", 0.1815, 0.017, 0.7271], ["O", "1a", 0.21, 0.1032, 0.5705], ["O", "1a", 0.2567, 0.7288, 0.1549], ["O", "1a", 0.3475, 0.9836, 0.0307], ["O", "1a", 0.3652, 0.6336, 0.9298], ["O", "1a", 0.3614, 0.6921, 0.6446], ["O", "1a", 0.3923, 0.3588, 0.3009], ["O", "1a", 0.4111, 0.7256, 0.381], ["O", "1a", 0.3907, 0.4289, 0.05], ["O", "1a", 0.4333, 0.3574, 0.7719], ["O", "1a", 0.4356, 0.4258, 0.5216], ["O", "1a", 0.4571, 0.1515, 0.8916], ["O", "1a", 0.4753, 0.8028, 0.7902], ["O", "1a", 0.454, 0.0886, 0.1786], ["O", "1a", 0.4528, 0.0725, 0.4443], ["O", "1a", 0.5666, 0.0553, 0.6652], ["O", "1a", 0.6101, 0.6726, 0.2482], ["O", "1a", 0.6373, 0.7679, 0.5137], ["O", "1a", 0.6419, 0.7704, 0.0934], ["O", "1a", 0.7201, 0.1893, 1.0016], ["O", "1a", 0.7315, 0.4396, 0.3803], ["O", "1a", 0.7143, 0.8452, 0.9411], ["O", "1a", 0.7347, 0.4093, 0.6327], ["O", "1a", 0.7359, 0.4723, 0.8676], ["O", "1a", 0.7564, 0.4102, 0.1238], ["O", "1a", 0.7874, 0.1762, 0.2544], ["O", "1a", 0.7849, 0.9775, 0.3761], ["O", "1a", 0.8032, 0.1419, 0.526], ["O", "1a", 0.8082, 0.1264, 0.7936], ["O", "1a", 0.8567, 0.769, 0.6984], ["O", "1a", 0.971, 0.0194, 0.1221]], "relaxed_in": "r²SCAN", "starting_structure": "a measured one from the Crystallography Open Database"}, "ground_state": {"method": "r²SCAN", "program": "dft", "energy_above_hull_meV_per_atom": 8, "magnetic_order": "ferrimagnetic", "kind_of_order_is_decided_in_this_method": false}, "notes_on_the_results": {"notes": ["The remaining notes are on the crystal's structure and ground state.", "The crystal lies 8 meV per atom above another structure of this formula, one from OQMD in space group P4_12_12.", "The magnetic order is undecided, since the lowest states are too close to rank with confidence. Its opposed Gd moments are equal, as in an antiferromagnet, and it counts as ferrimagnetic only because no symmetry relates their sites."]}, "run_times": {"this_property": ["HSE06 single point (66 atoms, 9 k-points, spin-polarised): 6.0 min on 16 vCPUs (AMD EPYC).", "HSE06 DFPT permittivity and Born charges with their ground state (66 atoms, 9 k-points, further k-points of its own for the field's response, spin-polarised): 50 min on 32 vCPUs (AMD EPYC).", "Together these used 28 vCPU-hours."]}}